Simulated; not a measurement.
{"formula": "VSb4O12", "space_group": "P1", "property": "relaxed structure and formation energy", "method": {"name": "r²SCAN+U (U = 1 eV on V)", "program": "dft", "known_error": "On oxides and halides with a U in our tests, it missed measured formation enthalpies by 0.03 eV per atom and volumes by 1% on average. Its competing phases and elements may have used any of our builds. Put on one zero, their energies agreed within 0.13 meV per atom in nine of ten, but about one magnetic run in fifty ended in another state."}, "notes": ["A learned potential took the relaxation's first steps, and DFT finished it. No distortion of lower symmetry was looked for, except any that an order of spins or orbitals brings, so the crystal may be unstable against one.", "The values with spin–orbit coupling rest on a further run, with no atom moved and the spins started along c. All the others leave it out.", "The hull is built from a list of measured and predicted phases of these elements, in the same method. Most of those were relaxed by a learned potential and then loosely by DFT, which in a few left the potential's cell as it was.", "The energies of the metals with a U, and of O₂, F₂ and Cl₂, each have a shift that is fitted to measured formation enthalpies.", "A label such as Sb1 counts that element's sites, in the structure's order.", "The formation energy is relative to V's fitted energy, rhombohedral Sb and O₂'s fitted energy.", "Our list of phases has no other structure of this formula, so none was compared.", "The relaxed crystal is itself among the listed phases, one from the Materials Project.", "In our tests on six oxides and oxyhalides of Ti or V with one d electron, the gap in r²SCAN with a U was 0.1 to 0.7 eV too narrow in three, but about 0.8 too wide in the three whose measured gaps are only 0.1 to 0.2 eV.", "r²SCAN+U can choose the wrong magnetic order, or give one to a crystal that really has none.", "A U can give moments to a compound with one d electron that really has none, as it does the metal SrVO₃, and VO₂, whose ions really pair."], "caution": "Some of these results are doubtful; see the notes after them.", "structure": {"cell": {"a": 5, "b": 5.42, "c": 7.556, "alpha": 94.93, "beta": 90.15, "gamma": 91}, "sites": [["V", "1a", -0.0016, 0.0001, 0.0013], ["Sb", "1a", 0.0132, 0.3968, 0.3084], ["Sb", "1a", 0.4985, 0.8635, 0.7654], ["Sb", "1a", 0.5151, 0.8715, 0.3021], ["Sb", "1a", 0.9983, 0.3925, 0.776], ["O", "1a", 0.1556, 0.3839, 0.5473], ["O", "1a", 0.1854, 0.7005, 0.8747], ["O", "1a", 0.1938, 0.0589, 0.2128], ["O", "1a", 0.2852, 0.1556, 0.8647], ["O", "1a", 0.3271, 0.5664, 0.2211], ["O", "1a", 0.3581, 0.8881, 0.536], ["O", "1a", 0.6663, 0.5452, 0.7264], ["O", "1a", 0.6708, 0.8675, 0.0295], ["O", "1a", 0.6985, 0.1901, 0.3491], ["O", "1a", 0.8333, 0.0511, 0.7535], ["O", "1a", 0.8348, 0.7036, 0.3583], ["O", "1a", 0.9076, 0.3363, 0.0389]], "relaxed_in": "r²SCAN+U (U = 1 eV on V)", "before_relaxation": {"source": "a calculated one from the Materials Project", "space_group": "P1", "cell": {"a": 5.092, "b": 5.5, "c": 7.657, "alpha": 94.7, "beta": 90.28, "gamma": 91.03}, "sites": [["V", "1a", 0, 0, 0], ["Sb", "1a", 0.0128, 0.3965, 0.3083], ["Sb", "1a", 0.4989, 0.8641, 0.766], ["Sb", "1a", 0.5161, 0.8705, 0.3016], ["Sb", "1a", 0.9959, 0.3948, 0.7756], ["O", "1a", 0.1568, 0.3865, 0.5479], ["O", "1a", 0.1855, 0.701, 0.8749], ["O", "1a", 0.1936, 0.0588, 0.2138], ["O", "1a", 0.2835, 0.1553, 0.8649], ["O", "1a", 0.3271, 0.5654, 0.2211], ["O", "1a", 0.3588, 0.8909, 0.5359], ["O", "1a", 0.6633, 0.5442, 0.7248], ["O", "1a", 0.6689, 0.8667, 0.0292], ["O", "1a", 0.698, 0.1906, 0.3502], ["O", "1a", 0.8346, 0.0509, 0.7544], ["O", "1a", 0.8364, 0.7041, 0.3582], ["O", "1a", 0.9075, 0.3363, 0.0384]]}}, "values": {"formation_energy_eV_per_atom": -1.64, "energy_above_hull_meV_per_atom": 69, "band_gap_eV": 1.6, "density_g_per_cm3": 5.94, "volume_Å3_per_atom": 12.0, "magnetic_order": "ferromagnetic", "kind_of_order_is_decided_in_this_method": false, "net_moment_μB_per_formula_unit": 1.0, "formation_energy_with_spin_orbit_eV_per_atom": -1.63, "band_gap_with_spin_orbit_eV": 1.6, "dimensions_of_bonding": 3, "is_polar": true, "nearest_neighbours_Å": {"V–O": 1.8, "Sb–O": 1.88}, "neighbours": {"V": "6 O at 1.80 to 2.09 Å [VO₆ octahedron, uneven bonds, angles 74 to 114°]", "Sb1, Sb2, Sb3 and Sb4": "6 O at 1.88 to 2.20 Å [SbO₆ octahedron, uneven bonds, angles 73 to 101°]", "O1, O5, O6, O7, O9 and O11": "2 Sb at 1.88 to 1.96 Å (133 to 148° apart)", "O2, O3, O4, O10 and O12": "2 Sb at 1.95 to 2.13 Å and 1 V at 1.87 to 2.09 Å", "O8": "1 V at 1.80 Å and 2 Sb at 2.17 and 2.20 Å"}, "shortest_distances_of_other_pairs_Å": {"V–Sb": 2.84, "Sb–Sb": 3.51}, "lowest_mixture_of_other_formulas": [{"formula": "Sb2O5", "space_group": "C2/c", "share_of_atoms": 0.618, "formation_energy_eV_per_atom": -1.521}, {"formula": "VSbO5", "space_group": "C2/c", "share_of_atoms": 0.206, "formation_energy_eV_per_atom": -1.942, "structure_is_from": "Alexandria"}, {"formula": "VSbO4", "space_group": "I4_1md", "share_of_atoms": 0.176, "formation_energy_eV_per_atom": -2.094, "structure_is_from": "the Materials Project"}], "energy_above_that_mixture_meV_per_atom": 69}, "notes_on_the_results": {"notes": ["Another state ties with parallel spins, which are shown by convention.", "The lowest orders that were compared lie within 1 meV per magnetic atom of each other, so in this method the crystal would order only below about 10 K, if at all, unless other pairs of spins couple more strongly.", "Through its 6 O, V shares a face with 1 Sb, edges with 3 Sb, and corners with 3 Sb. Through its 6 O, each Sb shares a face with 0 to 1 V, edges with 0 to 2 V, and corners with 0 to 2 V and 6 Sb (Sb–O–Sb 126 to 148°).", "The magnetic order is undecided, since the lowest states are too close to rank with confidence.", "Occupations of the d shells' natural orbitals, out of 1 for each spin, with U = 1 eV on V: V, majority 0.98, 0.36, 0.30, 0.24, 0.23 and minority 0.31, 0.28, 0.19, 0.18, 0.09.", "The electrons with a U may settle in several states, and this is the lowest that a search found in this cell.", "Whether the band gap is direct is left open, since the calculated cell is nearly 2 copies of a smaller one, whose bands it folds together."]}, "run_times": {"relaxation_and_ground_state": ["The learned potential PET-OMat, first guess at the structure, which DFT may not use (17 atoms): 13 s on 4 vCPUs (AMD EPYC).", "r²SCAN+U single point, 14 runs (spin-polarised): from 12 s (17 atoms, 48 k-points) to 62 s (34 atoms, 96 k-points) on 16 vCPUs (AMD EPYC), summing to 4.7 min.", "r²SCAN+U single point, 3 runs (17 atoms, light settings): from 13 s (60 k-points) to 19 s (24 k-points, spin-polarised) on 4 vCPUs (AMD EPYC), summing to 50 s.", "r²SCAN+U search for the lowest filling of the orbitals, 2 runs (17 atoms, 18 k-points, spin-polarised, light settings): 23 to 41 s each on 4 vCPUs (AMD EPYC).", "r²SCAN+U relaxation (17 atoms, 48 k-points, spin-polarised, 7 steps): 26 s on 16 vCPUs (AMD EPYC).", "r²SCAN+U single point with band energies, 3 runs (17 atoms, spin-polarised): from 13 s (32 k-points, bands at 17 k-points) to 57 s (192 k-points, bands at 132 k-points) on 16 vCPUs (AMD EPYC), summing to 1.7 min.", "r²SCAN+U+SOC single point with band energies (17 atoms, 32 k-points, bands at 17 k-points): 40 s on 16 vCPUs (AMD EPYC).", "Together these used 2.1 vCPU-hours."]}}